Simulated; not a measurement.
{"formula": "CuS", "space_group": "P6_3/mmc", "property": "the optical frequencies, with the atoms that move in each", "method": {"name": "lattice dynamics at Γ, starting from the crystal as relaxed in optB86b-vdW", "program": "VASP 6.6.1", "run_in": "optB86b-vdW", "as_run": ["VASP calculated the vibrations at Γ from displacements in optB86b-vdW, for the relaxed crystal."], "in_general": "The harmonic frequencies at the zone centre of the primitive cell are calculated in the ground state's own method and magnetic order, for a metal or an insulator. They leave out the longitudinal shift, anharmonicity and the rest of the zone, so they can't show that a crystal is stable. Against 15 or more crystals' measurements, r²SCAN's and HSE06's highest frequency was typically 2 or 3% off, more if soft. Our DFT code gives the force constants, or VASP the forces on displaced atoms, from which our own scripts take them. The scripts impose the crystal's symmetry and the acoustic sum rule, and find the modes."}, "notes": ["VASP calculated the vibrations at Γ from displacements in optB86b-vdW, for the relaxed crystal."], "caution": "Some of these results are doubtful; see the notes after them.", "structure": {"cell": {"a": 3.784, "c": 16.373}, "sites": [["Cu", "2c", "1/3", "2/3", 0.25], ["Cu", "4f", "1/3", "2/3", 0.6068], ["S", "2d", "1/3", "2/3", 0.75], ["S", "4e", 0, 0, 0.0648]], "relaxed_in": "optB86b-vdW", "starting_structure": "a measured one from the Crystallography Open Database"}, "values": {"lowest_optical_vibration_at_Γ_in_cm⁻¹": -24, "highest_vibration_at_Γ_without_the_longitudinal_shift_in_cm⁻¹": 431}, "notes_on_the_results": {"notes": ["Optical vibrations at Γ in cm⁻¹, each with the element that has the largest share of its kinetic energy: 24i (×2, 68% Cu), 22i (92% Cu), 21i (×2, 69% Cu), 16i (98% Cu), 23 (×2, 68% Cu), 61 (×2, 77% Cu), 62 (×2, 77% Cu), 102 (87% Cu), 113 (76% Cu), 145 (100% Cu), 192 (64% S), 207 (76% S), 242 (×2, 68% S), 242 (×2, 68% S), 261 (85% S), 263 (×2, 77% S), 263 (×2, 77% S), 273 (94% S), 355 (×2, 67% S), 355 (×2, 67% S), 428 (100% S), 431 (100% S).", "The lowest frequency is too near zero to tell whether the crystal would distort, since for such a vibration a real one under 37 cm⁻¹ can't be told from an imaginary one.", "By site, the lowest vibration's kinetic energy is 62% Cu1 and 31% S1.", "With an imaginary vibration, no element's frequency in step with its copies is given, nor the root mean square of all."], "on_the_method": {"caveats": ["The lowest frequency is too near zero to tell whether the crystal would distort, since for such a vibration a real one under 37 cm⁻¹ can't be told from an imaginary one."]}}, "run_times": {"this_calculation": ["VASP, optB86b-vdW forces in one displaced cell for Γ phonons, 12 runs (12 atoms, 507 k-points): 2.2 to 9.4 min each on 16 vCPUs, summing to 61 min."]}}